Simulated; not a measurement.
{"material": "ZrGa3", "space_group": "I4/mmm (139)", "method": "Plane-wave PAW DFT in our DFT code, on a perfect, fully ordered crystal, which may really be disordered, or stable only at another pressure or temperature. The main method, r²SCAN, relaxed it at 0 K within its space group, and searched its primitive cell for a lower electronic or magnetic state. Its Fermi surface is in r²SCAN, PBEsol, LAK (the meta-GGA of Lebeda, Aschebrock and Kümmel), HSE06 and r²SCAN with spin–orbit coupling, all from that structure and any moments, with no further search. Spin–orbit coupling is left out unless it's named. The interpolated bands were cut into sheets at a row of energies, for a thermal mean at 295 K, and Chambers's formula was summed over the electrons' semiclassical orbits on them, without magnetic breakdown. Except in any section on phonons, the scattering isn't calculated. Every state is assumed to have either the same mean free path λ or the same relaxation time, whose size then cancels from the weak-field Hall coefficient.", "definitions": "The Hall tensor R is that of E = (R B) × J, and is negative for electrons. Its mean is a third of its trace. The Hall density is 1/|eR|, from that mean, and counts the carriers only for a single round pocket. ρλ is the resistivity times an equal path, and its mean is that of the mean conductivity. The Hall mobility is the size of the mean R over the mean resistivity, so in an anisotropic metal it mixes directions. It's left out where the anisotropy is extreme, or puts it above the mobility for every choice of axes. The ballistic conductance is per area of the named plane. x lies along a, y in the plane of a and b, and z at right angles to both.", "tests": "Our tests, as shares of a Hall tensor's largest component (or of 0.5e-10 m³/C, if that is more), for assumed scattering: in the main method, finer meshes and sheets moved about 4,000 metals' tensors at 0 K by a median 0.3%, about one in 100 by over 10%, and the worst by 56%. Our own sum over the triangles stands in for the orbits where the usual sheets failed, where ρλ differs over tenfold between directions, or where the tensors at 0 and 295 K lie very far apart. In PBEsol, VASP with BoltzTraP2 repeated 131 cells of up to 8 atoms within a median 2.5% for equal paths and 5% for equal times, though a tenth were over about 20% off, and the worst 73%. The finer settings moved the mean transverse magnetoresistance at 100 T nm by a median 0.3% of itself and up to 20%, where it's over 0.001%. HSE06's k-mesh is twice as coarse as the others', and neither it nor the phonons' meshes were tested.", "lab_check": "Our Hall coefficients missed their lab check, which was fixed beforehand for equal paths. In 15 nonmagnetic compounds at room temperature, two of them silicides and none an aluminide, the main method's differed from the measured ones by a median 59%, with one sign wrong, and 5 of 14 elements' signs were wrong too. For equal times the compounds' differed by 57%, with no sign wrong. With the phonons' own scattering they differed by 39%, with no sign wrong, in the 14 that gave a value. Most of the measurements are of films or were read off figures, and three doubtful ones were left out. Other studies of three of our worst misses, which we looked for only afterwards, differ from those used by up to tenfold and lie nearer to ours, so these figures may overstate our errors up to twofold.", "series": ["The Ga–Zr system: Hall coefficients", "Crystals in I4/mmm with 2 Zr and 2+2+2 X in the primitive cell: Hall coefficients"], "doubts": ["Some of these results are doubtful; see the notes after them."], "with_the_phonons'_scattering": {"method": "The linearised Boltzmann equation was solved at 295 K, at each functional's own 0 K lattice and without spin–orbit coupling, with harmonic phonons and their couplings from density-functional perturbation theory. It leaves out thermal expansion, anharmonicity, defects and all other scattering. The mean free path is ρλ over the resistivity, averaged over three axes.", "by_method": {"r²SCAN": {"Hall_coefficient_1e-10_m3_C": {"field along a": -3.44, "field along c": -1.54, "mean": -2.8}, "resistivity_uohm_cm": {"along a": 10.1, "along c": 24.2, "mean": 12.5}, "mean_free_path_nm": 14.4, "Hall_mobility_cm2_V_s": 22.0, "cell_lengths_A": [3.953, 3.953, 17.454]}}, "the_resistivity's_lab_check": "This method missed its lab check. At room temperature the main method differed from the measured phonon-limited resistivities of 10 compounds by a factor of 1.6 on average (7 too low). Studies of one compound can differ by 70%. It differed from 16 less certain values, most of which include defects' resistance, by a factor of 1.9 on average (15 too low)."}, "Hall_coefficient_at_295_K_for_assumed_scattering_1e-10_m3_C": {"r²SCAN": {"equal_mean_free_paths": {"field along a": -1.4, "field along c": -0.684, "mean": -1.16}, "equal_relaxation_times": {"field along a": -4.62, "field along c": -2.33, "mean": -3.86}}, "PBEsol": {"equal_mean_free_paths": {"field along a": -2.2, "field along c": -0.338, "mean": -1.58}, "equal_relaxation_times": {"field along a": -4.87, "field along c": -2.4, "mean": -4.05}}, "LAK": {"equal_mean_free_paths": {"field along a": -0.867, "field along c": -0.452, "mean": -0.729}, "equal_relaxation_times": {"field along a": -4.4, "field along c": -2.06, "mean": -3.62}}, "HSE06": {"equal_mean_free_paths": {"field along a": -1.04, "field along c": -0.732, "mean": -0.94}, "equal_relaxation_times": {"field along a": -4.13, "field along c": -2.11, "mean": -3.46}}, "r²SCAN with spin–orbit coupling": {"equal_mean_free_paths": {"field along a": -1.38, "field along c": -0.573, "mean": -1.11}, "equal_relaxation_times": {"field along a": -4.83, "field along c": -2.4, "mean": -4.02}}}, "its_mean_for_equal_paths": {"sign": "All 5 methods with a value have it negative, though they share that assumption.", "range_across_methods_1e-10_m3_C": 0.851, "as_percent_of_their_mean_size": 77.0}, "from_that_mean": {"r²SCAN": {"sign": "as of electrons", "Hall_density_1e22_per_cm3": 5.38, "Hall_density_per_atom": 0.918, "Hall_mobility_for_each_nm_of_path_cm2_V_s": 0.631}, "PBEsol": {"sign": "as of electrons", "Hall_density_1e22_per_cm3": 3.96, "Hall_density_per_atom": 0.674, "Hall_mobility_for_each_nm_of_path_cm2_V_s": 0.878}, "LAK": {"sign": "as of electrons", "Hall_density_1e22_per_cm3": 8.57, "Hall_density_per_atom": 1.46, "Hall_mobility_for_each_nm_of_path_cm2_V_s": 0.389}, "HSE06": {"sign": "as of electrons", "Hall_density_1e22_per_cm3": 6.64, "Hall_density_per_atom": 1.13, "Hall_mobility_for_each_nm_of_path_cm2_V_s": 0.506}, "r²SCAN with spin–orbit coupling": {"sign": "as of electrons", "Hall_density_1e22_per_cm3": 5.63, "Hall_density_per_atom": 0.96, "Hall_mobility_for_each_nm_of_path_cm2_V_s": 0.602}}, "by_band_in_r²SCAN_for_equal_paths": {"about": "The bands near the Fermi level, upwards in energy, but for those with next to no part. Two that a screw axis sticks together on a face of the zone count as one.", "bands": [{"percent_of_the_conductivity": 9.6, "part_of_the_mean_Hall_coefficient_1e-10_m3_C": 1.4}, {"percent_of_the_conductivity": 58.6, "part_of_the_mean_Hall_coefficient_1e-10_m3_C": -1.32}, {"percent_of_the_conductivity": 31.8, "part_of_the_mean_Hall_coefficient_1e-10_m3_C": -1.23}]}, "magnetoresistance": {"about": "The rise of the resistivity in a field, in % and to no finer than 0.001, for equal paths. It depends only on the field times the path. A mean is over fields and currents along x, y and z. These values have no lab check.", "transverse_mean": {"r²SCAN": {"100 T nm": 1.3, "1000 T nm": 40.0}, "PBEsol": {"100 T nm": 1.5, "1000 T nm": 42.0}, "LAK": {"100 T nm": 1.2, "1000 T nm": 40.0}, "HSE06": {"100 T nm": 1.2, "1000 T nm": 40.0}, "r²SCAN with spin–orbit coupling": {"100 T nm": 1.2, "1000 T nm": 40.0}}, "longitudinal_mean": {"r²SCAN": {"100 T nm": 0.81, "1000 T nm": 22.0}, "PBEsol": {"100 T nm": 0.89, "1000 T nm": 23.0}, "LAK": {"100 T nm": 0.74, "1000 T nm": 22.0}, "HSE06": {"100 T nm": 0.76, "1000 T nm": 22.0}, "r²SCAN with spin–orbit coupling": {"100 T nm": 0.77, "1000 T nm": 22.0}}, "in_r²SCAN_at_100_T_nm": {"field along x": {"current along x": 0.62, "current along y": 0.86, "current along z": 2.1}, "field along y": {"current along x": 0.86, "current along y": 0.62, "current along z": 2.1}, "field along z": {"current along x": 0.88, "current along y": 0.88, "current along z": 1.2}}}, "Fermi_surface": {"r²SCAN": {"rho_lambda_1e-16_ohm_m2": {"along a": 15.1, "along c": 32.0, "mean": 18.4}, "mean_speed_1e5_m_s": 9.17, "ballistic_conductance_1e15_S_m2": {"(001)": 0.296, "(100)": 0.456, "(110)": 0.461, "(101)": 0.453, "(111)": 0.458}}, "PBEsol": {"rho_lambda_1e-16_ohm_m2": {"along a": 14.8, "along c": 31.6, "mean": 18.0}, "mean_speed_1e5_m_s": 8.51, "ballistic_conductance_1e15_S_m2": {"(001)": 0.301, "(100)": 0.468, "(110)": 0.472, "(101)": 0.464, "(111)": 0.469}}, "LAK": {"rho_lambda_1e-16_ohm_m2": {"along a": 15.4, "along c": 32.6, "mean": 18.7}, "mean_speed_1e5_m_s": 9.36, "ballistic_conductance_1e15_S_m2": {"(001)": 0.291, "(100)": 0.447, "(110)": 0.451, "(101)": 0.444, "(111)": 0.448}}, "HSE06": {"rho_lambda_1e-16_ohm_m2": {"along a": 15.2, "along c": 33.3, "mean": 18.6}, "mean_speed_1e5_m_s": 10.1, "ballistic_conductance_1e15_S_m2": {"(001)": 0.288, "(100)": 0.452, "(110)": 0.457, "(101)": 0.449, "(111)": 0.454}}, "r²SCAN with spin–orbit coupling": {"rho_lambda_1e-16_ohm_m2": {"along a": 15.2, "along c": 32.0, "mean": 18.4}, "mean_speed_1e5_m_s": 9.14, "ballistic_conductance_1e15_S_m2": {"(001)": 0.296, "(100)": 0.455, "(110)": 0.46, "(101)": 0.451, "(111)": 0.456}}}, "at_0_K": {"Hall_coefficient_1e-10_m3_C": {"r²SCAN": {"equal_mean_free_paths": {"field along a": -1.16, "field along c": -0.764, "mean": -1.02}, "equal_relaxation_times": {"field along a": -4.46, "field along c": -2.31, "mean": -3.74}}}, "largest_change_of_a_component_with_finer_meshes_and_sheets_in_r²SCAN": {"equal_mean_free_paths": {"1e-10_m3_C": 0.001, "percent_of_the_largest_component": 0.1}, "equal_relaxation_times": {"1e-10_m3_C": 0.007, "percent_of_the_largest_component": 0.2}}}, "copper_calculated_likewise": {"Hall_coefficient_at_295_K_1e-10_m3_C": {"with_the_phonons'_scattering": {"r²SCAN": -0.399, "PBEsol": -0.389, "RPBE": -0.477}, "equal_mean_free_paths": {"r²SCAN": -0.357, "PBEsol": -0.358, "LAK": -0.35, "HSE06": -0.375}, "equal_relaxation_times": {"r²SCAN": -0.452, "PBEsol": -0.453, "LAK": -0.444, "HSE06": -0.472}}, "transverse_magnetoresistance_at_100_T_nm_percent": {"r²SCAN": 0.027, "PBEsol": 0.027, "LAK": 0.027, "HSE06": 0.028}}, "structure_in_r²SCAN": {"conventional_cell": {"lengths_A": [3.9535, 3.9535, 17.4537], "angles_deg": [90.0, 90.0, 90.0]}, "primitive_vectors_A": [[-1.9767, 1.9767, 8.7269], [1.9767, -1.9767, 8.7269], [1.9767, 1.9767, -8.7269]], "fractional_sites": [["Zr", 0.1184, 0.1184, 0.0], ["Zr", 0.8816, 0.8816, 0.0], ["Ga", 0.5, 0.0, 0.5], ["Ga", 0.0, 0.5, 0.5], ["Ga", 0.75, 0.25, 0.5], ["Ga", 0.25, 0.75, 0.5], ["Ga", 0.3768, 0.3768, 0.0], ["Ga", 0.6232, 0.6232, 0.0]]}, "notes_on_the_results": {"doubts": ["In HSE06 the program warned of a possible lower state, with a gap or unpaired spins, though true metals can get that warning too. None was searched for.", "In r²SCAN its ρλ differs 2.1-fold between directions, so a polycrystal's Hall coefficient can lie far from this mean."]}, "run_times": ["r²SCAN relaxation of the crystal, with a search for lower electronic states, in our DFT code (8 atoms): 690 s on 32 vCPUs (AMD EPYC).", "r²SCAN Fermi sheets at 295 K, with their orbits in a magnetic field, in our DFT code (8 atoms): 480 s on 16 vCPUs (Intel Xeon).", "r²SCAN Fermi sheets at 0 K, with their orbits in a magnetic field, in our DFT code, 2 runs (8 atoms): 66 to 124 s each on 16 vCPUs (Intel Xeon).", "PBEsol Fermi sheets at 295 K, with their orbits in a magnetic field, in our DFT code (8 atoms): 352 s on 16 vCPUs (Intel Xeon).", "LAK Fermi sheets at 295 K, with their orbits in a magnetic field, in our DFT code (8 atoms): 220 s on 16 vCPUs (AMD EPYC 9755).", "HSE06 Fermi sheets at 295 K, with their orbits in a magnetic field, in our DFT code (8 atoms): 260 s on 16 vCPUs (AMD EPYC).", "r²SCAN with spin–orbit coupling Fermi sheets at 295 K, with their orbits in a magnetic field, in our DFT code (8 atoms): 363 s on 16 vCPUs (AMD EPYC 9755).", "r²SCAN phonons and their Hall coefficient, in our DFT code (8 atoms): 5,916 s on 32 vCPUs (AMD EPYC)."]}